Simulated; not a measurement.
{"material": "amorphous Ti₅₂Nb₄₈ oxide", "family": "optical oxide films and glasses", "design": {"base": "Ti", "second": "Nb", "second_percent": 48, "third": null, "third_percent": 0, "fourth": null, "fourth_percent": 0}, "nominal_atomic_percent": {"Nb": 14.81, "O": 69.14, "Ti": 16.05}, "method": "The learned potential PET-MAD-S 1.6 cooled 6 melts of about 99 atoms (starting temperature 3100 to 4000 K) at 69 to 89 K/ps, with its pressure corrected to DFT's, to 45% of their starting temperature, and then to 300 K in a few ps. r²SCAN+rVV10 then relaxed each glass's atoms and volume at 0 K. Springs kept the hot anions from pairing. So fast a quench leaves more disorder than a real glass has, and the composition may really crystallise or unmix. VASP then calculated the cells in r²SCAN+rVV10 at one k-point, without spin. A cell counts as relaxed if no force is over 0.15 eV/Å. A learned potential proposes how the ions follow a strain or a field, and directions in which it slides are pinned. That can leave one cell's modulus a fifth too high. The moduli are Voigt's averages, an upper bound. Neighbours are counted within 1.32 times the cation's usual distance to its three nearest anions, and their means are over the cations. The mean bond length averages each kind of bond's median. The formation energy is from the elements' crystals and molecules, whose runs had their own cutoff and k-meshes, with no correction. The electrons' responses are plain r²SCAN's. The spectrum is of independent electrons on a finer mesh, with the empty bands raised by HSE06's shift. Tauc's line is fitted where α is 30,000 to 200,000 per cm, and no gap is given where it ends well below the cells' lowest transitions. The index is at 633 nm, from ε∞ in a finite field, with that spectrum's dispersion.", "check_against_measurements": {"summary": "Against measurements on dense films and bulk glasses of oxides and oxynitrides, this method's mean error, and its root-mean-square error in a change, were: density 1% low and 5% (45 cases); Young's modulus 18% low and 21% (29 cases); index 1% high and 3% (34 cases); dielectric constant κ 3% low and 37% (76 cases); Tauc gap 13% low and 23% (31 cases, and 1 with no value). Over amorphous materials of all sorts, they were 1% high and 2% for 50 bond lengths, and 1% high and 13% for 53 coordination numbers. No formation energy or thermal conductivity was compared.", "properties": {"density": {"bar": "met", "least_change_taken_as_resolved": "12%"}, "Young's modulus": {"bar": "missed, with an error in a change of 21% (23% among films), against a bar of 11% and 64% for predicting no change", "least_change_taken_as_resolved": "26%"}, "refractive index": {"bar": "missed, with an error in a change of 4.1% among films, against a bar of 3.5% and 19% for predicting no change", "least_change_taken_as_resolved": "7%"}, "dielectric constant κ": {"bar": "missed, with an error in a change of 37% (45% among films), against a bar of 15% and 90% for predicting no change", "least_change_taken_as_resolved": "57%"}, "Tauc gap": {"bar": "missed, with an error in a change of 23%, against a bar of 9% and 39% for predicting no change", "least_change_taken_as_resolved": "26%"}, "mean bond length": {"bar": "missed, with an error in a change of 2.7% among films, against a bar of 2% and 22% for predicting no change", "least_change_taken_as_resolved": "4%"}, "mean coordination number": {"bar": "missed, with an error in a change of 13% (15% among films), against a bar of 10% and 69% for predicting no change", "least_change_taken_as_resolved": "17%"}}}, "density_g_per_cm3": {"mean": 4.319, "standard_error": 0.067, "cells": 6}, "youngs_modulus_gpa": {"mean": 98.5, "standard_error": 4.431, "cells": 6}, "refractive_index": {"mean": 2.346, "standard_error": 0.028, "cells": 4}, "static_dielectric_constant": {"mean": 27.437, "standard_error": 1.808, "cells": 4}, "tauc_gap_ev": {"mean": 4.014, "standard_error": 0.051, "cells": 4}, "mean_coordination": {"mean": 5.707, "standard_error": 0.069, "cells": 6}, "mean_bond_length_angstrom": {"mean": 1.958, "standard_error": 0.009, "cells": 6}, "formation_energy_ev_per_atom": {"mean": -3.054, "standard_error": 0.003, "cells": 6}, "reuss_lower_bound_on_youngs_modulus_gpa": 82.696, "neighbours": {"Nb": {"O": {"number": 5.841, "median_distance_angstrom": 1.989}}, "O": {"Nb": {"number": 1.248, "median_distance_angstrom": 1.989}, "Ti": {"number": 1.301, "median_distance_angstrom": 1.928}}, "Ti": {"O": {"number": 5.583, "median_distance_angstrom": 1.928}}}, "spectrum": {"note": "Near and below the gap it includes the defect states that so fast a quench leaves.", "photon_energy_ev": [3.0, 3.5, 4.0, 4.5, 5.0, 5.5, 6.0, 6.5, 7.0], "epsilon_2": [0.0, 0.0, 0.03, 1.126, 4.094, 6.393, 6.994, 6.711, 6.237]}, "notes_on_the_results": {"remarks": ["HSE06's highest filled and lowest empty levels at Γ, which may be a defect's, lie 4.23, 4.06, 3.95, 4.07 eV apart in the cells. It puts the six levels on each side of the gap 1.13 eV further apart, on average, than r²SCAN does.", "Tauc's line is fitted to the cells' mean r²SCAN spectrum of independent electrons, raised by that much, where α is 30,000 to 200,000 cm⁻¹. α first reaches 10,000 cm⁻¹ at 4.15 eV and 100,000 cm⁻¹ at 4.55 eV.", "The cells' own indices are 2.276, 2.380, 2.400, 2.328, and those cells' mean density is 4.362 g/cm³."]}, "run_times": ["melt and quench on the learned potential PET-MAD-S 1.6 (with VASP's single points, to correct its pressure), 6 runs (97 to 104 atoms): 4,145 to 9,961 s each on 4 vCPUs (AMD EPYC, Intel Xeon).", "r²SCAN+rVV10 relaxation in VASP, 6 runs (97 to 104 atoms): 316 to 1,479 s each on 16 vCPUs (AMD EPYC, Intel Xeon).", "r²SCAN response to a field in VASP, 4 runs (97 to 104 atoms): 2,113 to 3,486 s each on 16 vCPUs (AMD EPYC).", "r²SCAN+rVV10 force constants in VASP, 4 runs (97 to 104 atoms): 808 to 1,146 s each on 16 vCPUs (AMD EPYC, Intel Xeon).", "r²SCAN+rVV10 elastic constants in VASP, 6 runs (97 to 104 atoms): 879 to 1,743 s each on 16 vCPUs (AMD EPYC, Intel Xeon).", "HSE06 levels in VASP, 4 runs (97 to 104 atoms): 226 to 366 s each on 16 vCPUs (AMD EPYC).", "r²SCAN optical spectrum in VASP, 4 runs (97 to 104 atoms): 661 to 933 s each on 16 vCPUs (AMD EPYC)."]}